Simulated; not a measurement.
{"formula": "FrV2Cl8", "space_group": "C2/m", "property": "magnetic ground state among collinear orders", "method": {"name": "r²SCAN+U+rVV10 (U = 1 eV on V)", "program": "dft", "known_error": "On oxides and halides with a U in our tests, it told rightly whether a magnet has a net moment or is an antiferromagnet in 158 of 184, missed measured ordered moments by 0.3 μB on average, and gave an order to 10 of 11 that really have none."}, "notes": ["The moments are spins alone, and a site's is that within a sphere whose radius is about 0.4 of its atom's shortest bond.", "The values with spin–orbit coupling rest on a further run, with no atom moved and the spins started along c. All the others leave it out.", "The polarisation is averaged over about 0.1 eV.", "Nearly all the compounds of Fr from which the hull is built are copies of like elements' compounds, so a missing competing phase is likelier than usual."], "caution": "Some of these results are doubtful; see the notes after them.", "structure": {"cell": {"a": 12.101, "b": 6.898, "c": 9.295, "beta": 116.06}, "sites": [["Fr", "2a", 0, 0, 0], ["V", "4i", 0.2289, 0, 0.6891], ["Cl", "4i", 0.1511, 0, 0.4278], ["Cl", "4i", 0.4292, 0, 0.7897], ["Cl", "8j", 0.1729, 0.2523, 0.7819]], "relaxed_in": "r²SCAN+U+rVV10 (U = 1 eV on V)", "starting_structure": "a guess, made by putting other elements into another crystal's structure, with its cell estimated from like compounds, by learned potentials and a fit to DFT's volumes"}, "values": {"magnetic_order": "ferromagnetic", "kind_of_order_is_decided_in_this_method": true, "net_moment_μB_per_formula_unit": 3.0, "magnetisation_T": 0.1, "site_moments_μB": {"V": 1.32}, "spin_polarisation_at_fermi_level_percent": 100, "whole_band_gap_of_the_insulating_spin_eV": 4.31, "with_spin_orbit": {"sizes_of_spin_moments_μB": {"V": 1.32}, "net_spin_moment_μB_per_formula_unit": 3.0}, "without_it_on_the_same_k_points": {"sizes_of_spin_moments_μB": {"V": 1.32}, "net_spin_moment_μB_per_formula_unit": 3.0}, "list_of_orders": [{"order": "parallel spins", "energy_meV_per_magnetic_atom": 0}, {"order": "spins opposed in 1/3 of the V–V pairs at 5.10 Å, 2/3 at 6.56 Å and none at 6.90 Å", "energy_meV_per_magnetic_atom": 5.6}, {"order": "spins opposed in all of the V–V pairs at 5.10 Å, none at 6.56 Å and none at 6.90 Å", "energy_meV_per_magnetic_atom": 6.1}, {"order": "spins opposed in none of the V–V pairs at 5.10 Å, all at 6.56 Å and none at 6.90 Å", "energy_meV_per_magnetic_atom": 6.5}]}, "ground_state": {"method": "r²SCAN+U+rVV10", "program": "dft", "energy_above_hull_meV_per_atom": 87}, "notes_on_the_results": {"notes": ["By their coarse meshes of k-points, the list's energies can be several meV off.", "The crystal's relaxation moved far from the starting structure.", "This is the lowest state found from 19 collinear starts. The list's distances and energies, per V, are from rougher runs with fewer k-points, on the structure relaxed from parallel spins. With the two compared states relaxed and with the full k-points, the best other state lies 5.4 meV per V higher. The list leaves out further states, from +7.4 up.", "The electrons with a U may settle in several states, and this is the lowest that a search found in this cell. A run that starts from free atoms' orbitals, with high parallel spins, ends instead in another metallic state. Before DFT's relaxation, which may have begun from a structure that a learned potential had relaxed, that lies 8 meV per atom above the lowest state that a search of the orbitals finds.", "The ground state's Fermi level lies about 0.1 eV below a gap of about 1.5 eV, with 1 hole between them for every 11 atoms. It is a half-metal, with its gap in the minority spin.", "The crystal comes out as a metal with its U, which suits insulators: a U favours moments, and an order of charges or orbitals that would open a gap can be missed."]}}